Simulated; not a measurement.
{"formula": "BaEuSn", "space_group": "Pnma", "property": "band gap", "method": {"name": "HSE06, without phonons or spin–orbit coupling", "program": "dft", "known_error": "In our tests on three rock-salt chalcogenides of divalent europium, HSE06's gap was 1 to 1.5 eV narrower than the measured one, and we have no test on its other compounds."}, "notes": ["HSE06 with spin–orbit coupling isn't set up here for magnets.", "Spin–orbit coupling, which is left out, may change this gap.", "The remaining notes are on the crystal's structure and ground state.", "r²SCAN puts Eu's filled 4f levels too high, which narrows the gap of a compound of divalent Eu or closes it, and its volume can be 5% too small.", "r²SCAN can choose the wrong magnetic order, or give one to a crystal that really has none."], "values": {"band_gap_eV": 0.28, "gap_type": "direct", "valence_top_at": "Γ", "conduction_bottom_at": "Γ", "least_direct_gap_eV": 0.28, "band_gap_with_spin_orbit_eV": null}, "structure": {"cell": {"a": 8.934, "b": 5.384, "c": 9.937}, "sites": [["Ba", "4c", 0.0222, 0.25, 0.1813], ["Eu", "4c", 0.144, 0.25, 0.5755], ["Sn", "4c", 0.2697, 0.25, 0.8922]], "relaxed_in": "r²SCAN", "starting_structure": "a calculated one from the Alexandria database"}, "ground_state": {"method": "r²SCAN", "program": "dft", "energy_above_hull_meV_per_atom": 0, "band_gap_eV": 0.07, "band_gap_with_spin_orbit_eV": 0.0, "magnetic_order": "antiferromagnetic"}, "run_times": {"this_property": ["HSE06 single point with band energies, 3 runs (12 atoms, 16 k-points, bands at 4 k-points, spin-polarised): 50 to 59 s each on 16 vCPUs (AMD EPYC), summing to 2.8 min.", "HSE06 single point with band energies (12 atoms, 16 k-points, bands at 4 k-points, spin-polarised): 77 s on 32 vCPUs (Intel Xeon).", "PBEsol+U single point, 2 runs (12 atoms, 8 k-points, spin-polarised): 10 to 16 s each on 4 vCPUs (Intel Xeon).", "PBEsol+U search for the lowest filling of the orbitals (12 atoms, 8 k-points, spin-polarised, light settings): 74 s on 4 vCPUs (Intel Xeon).", "Together these used 93 vCPU-minutes."]}}